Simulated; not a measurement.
{"formula": "ScIr2", "space_group": "Fd-3m", "property": "surface energy and work function", "of": {"face": "(1 1 0)", "termination": "half a plane of Ir, with ScIr at 1.30 Å beneath it as cut"}, "method": {"name": "r²SCAN on a slab", "program": "dft", "known_error": "In our r²SCAN tests, work functions were 0.2 eV too low on average and up to 0.7 (37 faces of 16 crystals), and five elements' mean surface energies within 21% of measurement; compounds' are untested."}, "notes": ["The surface stress is rough: in our test on one face of a metal, it went from 0.8 to 1.9 N/m with the mesh and the thickness.", "The cut leaves half of one plane on each side, and a face that ends in a whole plane can have very different values.", "The cut breaks 36.6 Sc–Ir (3.05 Å), 15.7 Ir–Ir (2.60 Å) and 5.2 Sc–Sc (3.19 Å) bonds per nm², for the two new faces together.", "The slab is bare and stoichiometric. A learned potential (PET-OMat) chose its cut and starting positions, from which r²SCAN relaxed it, with its middle held. A reconstruction may have been missed, and no other thickness was tried.", "The values leave out spin–orbit coupling.", "The remaining notes are on the crystal's structure and ground state.", "A real form can lie above another if it is made at high pressure or temperature. DFT can also misrank two forms, as r²SCAN puts rutile above anatase, and hcp Co above bcc."], "caution": "The crystal's structure or ground state is in some doubt; see the notes after the results.", "structure": {"origin_choice": 2, "cell": {"a": 7.359}, "sites": [["Sc", "8a", 0.125, 0.125, 0.125], ["Ir", "16d", 0.5, 0.5, 0.5]], "relaxed_in": "r²SCAN", "starting_structure": "a measured one from the Crystallography Open Database", "slab": {"atoms": 30, "thickness_A": 13.0, "surface_cell": {"a": 5.2, "b": 7.36, "gamma": 90.0}}}, "values": {"surface_energy_J_per_m2": 2.27, "work_function_eV": 4.42, "tensile_surface_stress_averaged_over_directions_N_per_m": 2.5, "outer_atoms_move_out_from_slab_middle_A": {"Ir": -0.22}}, "ground_state": {"method": "r²SCAN", "program": "dft", "energy_above_hull_meV_per_atom": 37, "magnetic_order": "none"}, "notes_on_the_results": {"notes": ["Another cut of this face gives 2.27 J/m², as the mean of its two sides.", "Another cut of this face gives 2.28 J/m², as the mean of its two sides.", "The remaining notes are on the crystal's structure and ground state.", "The crystal lies 37 meV per atom above another structure of this formula, one from OQMD in space group P6_3/mmc."]}, "run_times": {"this_property": ["The learned potential PET-OMat, first guess at the structure, which DFT may not use (6 atoms): 9 s on 4 vCPUs (AMD EPYC).", "The learned potential PET-OMat, screening and relaxations of candidate slabs, 4 runs (at most 112 atoms): from 62 s (1 face) to 4.0 min (7 faces) on 16 vCPUs, summing to 7.9 min.", "r²SCAN relaxation in a fixed cell, 9 runs (cell with vacuum): from 13 s (24 atoms, 49 k-points, 5 steps) to 3.0 min (60 atoms, 21 k-points, 6 steps) on 16 vCPUs, summing to 10 min.", "r²SCAN single point, 11 runs: from 14 s (24 atoms, 121 k-points, cell with vacuum) to 97 s (12 atoms, 1,100 k-points) on 16 vCPUs, summing to 9.2 min.", "r²SCAN single point, 4 runs: from 34 s (6 atoms, 1,936 k-points) to 2.8 min (12 atoms, 1,056 k-points) on 4 vCPUs, summing to 4.9 min.", "r²SCAN single point (48 atoms, 66 k-points, cell with vacuum): 6 s on one H100 GPU.", "Together these used 7.6 vCPU-hours and 6 s of an H100.", "These runs were for 9 cuts of its faces together."]}}